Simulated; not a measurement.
{"formula": "U2Ru3Si5", "space_group": "C2/c", "property": "orbital make-up of the electronic states", "method": {"name": "r²SCAN, with Löwdin's projections of the states", "program": "our DFT code", "known_error": "In our tests on 61 crystals, our DFT code and VASP agreed within 0.05 eV on a centre and 1 point on a share nine times in ten, but another choice of orbitals often changes a share by 10 to 60% of itself, and typically moves a centre by 0.1 eV, or by 0.3 for an early metal's d and 0.7 for a metal's p."}, "notes": ["Our DFT code projects the states on free atoms' orbitals, made orthogonal by Löwdin's method, and our own script averages over energy, so counts and shares are approximate.", "A shell's centre is the mean energy of the middle 80% of its filled states, over all its element's atoms, and its marks are the means around their 10% and 90% points. Its count includes its share of the bonds, so a formally empty shell has one too.", "Energies are from the Fermi level, and states are counted down to −12 eV, or −17 for U 6d and Si 3p. A shell may have gaps between its marks, so its centre is a mean and needn't be a level. Weight in a distant band can pull a mark far out, and the centre too.", "In reality the 5f states of U are much changed by spin–orbit coupling and by correlation, which are left out, so their figures are only a rough guide.", "Densities of states are of both spins, and are converged to about 5%, except beside narrow peaks and in dips. Those at the Fermi level are averaged over about 0.1 eV, so beside a steep edge they take in its tail.", "The rest of the states lies in shells that aren't named, such as most elements' outer s, or in no orbital, as between the atoms. Most metals' empty p shells aren't projected on, so their neighbours' counts and shares take in part of that weight.", "The d shell of U is wide enough to take in part of the neighbours' states, so its weight in the filled states and at the Fermi level can be too high.", "The remaining notes are on the crystal's structure and ground state.", "A partly filled 5f shell has several states in r²SCAN, and a calculation can end in one that is up to 0.1 eV per atom above the lowest, with another gap and another ranking of the magnetic orders. In our tests, r²SCAN's volumes for metals with moments on uranium ran from 4% too small to 7% too large.", "DFT can miss strong correlation in the 5f bands of uranium, so the real states at the Fermi level may be quite different.", "r²SCAN can give a metal moments that are too large, or that the real one lacks, and can choose the wrong order."], "caution": "The crystal's structure or ground state is in some doubt; see the notes after the results.", "structure": {"cell": {"a": 11.121, "b": 11.883, "c": 5.693, "beta": 119.15}, "sites": [["U", "8f", 0.2299, 0.1363, 0.2383], ["Ru", "4e", 0, 0.4998, 0.25], ["Ru", "8f", 0.0999, 0.145, 0.626], ["Si", "4e", 0, 0.0092, 0.25], ["Si", "4e", 0, 0.2831, 0.25], ["Si", "4e", 0, 0.7059, 0.25], ["Si", "8f", 0.1629, 0.4024, 0.1593]], "relaxed_in": "r²SCAN", "starting_structure": "a calculated one from the Materials Project"}, "values": {"filled_shells": {"U 6d": {"electrons_per_atom": 2.9, "centre_eV": -3.31, "lower_mark_eV": -8.5, "upper_mark_eV": -0.7}, "U 5f": {"electrons_per_atom": 2.9, "centre_eV": -0.72, "lower_mark_eV": -2.7, "upper_mark_eV": -0.2}, "Ru 4d": {"electrons_per_atom": 7.4, "centre_eV": -2.88, "lower_mark_eV": -5.5, "upper_mark_eV": -1.0}, "Si 3p": {"electrons_per_atom": 2.6, "centre_eV": -3.8, "lower_mark_eV": -7.5, "upper_mark_eV": -1.1}}, "states_at_the_fermi_level_per_eV_per_atom": 0.55, "mean_states_per_eV_per_atom_in_ranges_from_the_fermi_level": {"−1.5 to 0 eV": 0.85, "−0.3 to 0 eV": 0.89, "0 to 0.3 eV": 0.52, "0 to 1.5 eV": 0.91}, "shares_at_the_fermi_level_percent": {"U 5f": 53, "Ru 4d": 19, "Si 3p": 12, "U 6d": 11, "the rest": 4}, "states_at_the_fermi_level_per_eV_per_atom_of_its_element": {"U 6d": 0.31, "U 5f": 1.46, "Ru 4d": 0.36, "Si 3p": 0.13}}, "ground_state": {"method": "r²SCAN", "program": "our DFT code", "energy_above_hull_meV_per_atom": 0, "magnetic_order": "antiferromagnetic"}, "notes_on_the_results": {"notes": ["Within 1.5 eV of the Fermi level the density of states, per eV and atom and averaged over about 0.1 eV, is highest (1.85) at +1.40 eV. Within 1.5 eV of the Fermi level it is lowest (0.40) at +0.40 eV.", "The remaining notes are on the crystal's structure and ground state.", "The ground state's moments on uranium are the spins alone, without the orbital moments that spin–orbit coupling brings. The real moments on uranium, and their order, may be quite different, and in many such metals they vanish."]}, "run_times": {"this_property": ["Our DFT code, r²SCAN single point with density of states (20 atoms, 175 k-points, 1,053-point k-mesh for the density of states, spin-polarised): 10 min on 16 vCPUs (AMD EPYC)."]}}